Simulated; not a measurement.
{"formula": "MgFe3Cr2V(PO4)6", "space_group": "P1", "property": "relaxed structure and formation energy", "method": {"name": "r²SCAN+U (U = 2.5 eV on Fe, 1 eV on Cr and 1 eV on V)", "program": "dft", "known_error": "On oxides and halides with a U in our tests, it missed measured formation enthalpies by 0.03 eV per atom and volumes by 1% on average. Its competing phases and elements may have used any of our builds. Put on one zero, their energies agreed within 0.13 meV per atom in nine of ten, but about one magnetic run in fifty ended in another state."}, "notes": ["A learned potential took the relaxation's first steps, and DFT finished it. No distortion of lower symmetry was looked for, except any that an order of spins or orbitals brings, so the crystal may be unstable against one.", "The hull is built from a list of measured and predicted phases of these elements, in the same method. Most of those were relaxed by a learned potential and then loosely by DFT, which in a few left the potential's cell as it was.", "The energies of the metals with a U, and of O₂, F₂ and Cl₂, each have a shift that is fitted to measured formation enthalpies.", "A label such as Fe1 counts that element's sites, in the structure's order.", "In our tests on oxides, the gap in r²SCAN with a U missed measured ones by 0.5 eV on average, and was about as often too wide as too narrow.", "r²SCAN+U can choose the wrong magnetic order, or give one to a crystal that really has none."], "caution": "Some of these results are doubtful; see the notes after them.", "values": {"formation_energy_eV_per_atom": -2.333, "energy_above_hull_meV_per_atom": 99, "band_gap_eV": 0.43, "gap_is_direct": false, "least_direct_gap_eV": 0.53, "density_g_per_cm3": 3.4, "volume_Å3_per_atom": 12.09, "magnetic_order": "ferrimagnetic", "kind_of_order_is_decided_in_this_method": true, "net_moment_μB_per_formula_unit": 3.0, "dimensions_of_bonding": 3, "is_polar": true, "nearest_neighbours_Å": {"P–O": 1.5, "Fe–O": 1.87, "V–O": 1.92, "Mg–O": 2.04, "Cr–O": 2.06}, "neighbours": {"Mg": "7 O (6 at 2.04 to 2.31 and 1 at 2.94 Å) [2 more O at 3.32 to 3.36 Å]", "Fe1": "6 O at 1.91 to 2.20 Å [FeO₆ octahedron, uneven bonds, angles 73 to 106°]", "Fe2": "6 O (5 at 1.87 to 2.08 and 1 at 2.49 Å) [FeO₆ octahedron, uneven bonds, angles 70 to 110°]", "Fe3": "6 O at 1.88 to 2.14 Å [FeO₆ octahedron, uneven bonds, angles 74 to 103°]", "Cr1": "6 O at 2.06 to 2.49 Å", "Cr2": "6 O (4 at 2.07 to 2.10 and 2 at 2.37 to 2.55 Å)", "V": "6 O at 1.92 to 2.11 Å [VO₆ octahedron, uneven bonds, angles 76 to 99°]", "P1, P2, P3, P4, P5 and P6": "4 O at 1.50 to 1.59 Å", "O1": "1 P at 1.58 Å, 1 Cr at 2.14 Å, 1 Mg at 2.17 Å and 1 Fe at 2.49 Å", "O2, O6, O9 and O24": "1 P at 1.54 to 1.56 Å, 1 Fe at 2.04 to 2.20 Å and 1 Cr at 2.07 to 2.10 Å", "O3": "1 P at 1.59 Å, 1 Cr at 2.10 Å, 1 Fe at 2.14 Å and 1 Mg at 2.16 Å", "O4 and O20": "1 P at 1.55 Å, 1 V at 2.04 to 2.11 Å and 1 Cr at 2.06 to 2.12 Å", "O5 and O18": "1 P at 1.55 Å, 1 Mg at 2.04 to 2.07 Å and 1 Fe at 2.08 to 2.12 Å", "O7 and O19": "1 P at 1.56 Å, 1 Fe at 2.01 to 2.07 Å, 1 Mg at 2.11 to 2.31 Å and 1 Cr at 2.49 to 2.55 Å", "O8, O11, O12, O14, O15, O16 and O22": "1 P at 1.50 to 1.52 Å and 1 Fe at 1.87 to 1.96 Å (P–O–Fe 141 to 174°)", "O10": "1 P at 1.53 Å, 1 Fe at 2.00 Å (P–O–Fe 131°) and 1 Cr at 2.37 Å", "O13 and O17": "1 P at 1.50 to 1.51 Å and 1 V at 1.92 to 1.99 Å (P–O–V 148 to 152°)", "O21": "1 P at 1.52 Å, 1 V at 1.97 Å (P–O–V 161°) and 1 Mg at 2.94 Å", "O23": "1 P at 1.53 Å, 1 V at 1.95 Å (P–O–V 131°) and 1 Cr at 2.33 Å"}, "shortest_distances_of_other_pairs_Å": {"Mg–P": 2.8, "Cr–V": 2.93, "Fe–Cr": 2.98, "Mg–Fe": 3.01, "Mg–Cr": 3.28, "Mg–V": 3.94}, "lowest_mixture_of_other_formulas": [{"formula": "Mg3Cr4(PO4)6", "space_group": "P-1", "share_of_atoms": 0.333, "formation_energy_eV_per_atom": -2.644, "structure_is_from": "OQMD"}, {"formula": "Fe7(PO4)6", "space_group": "P-1", "share_of_atoms": 0.25, "formation_energy_eV_per_atom": -2.199, "structure_is_from": "the Materials Project"}, {"formula": "VPO4", "space_group": "Cmcm", "share_of_atoms": 0.162, "formation_energy_eV_per_atom": -2.574, "structure_is_from": "the Materials Project"}, {"formula": "Fe3(PO4)2", "space_group": "P2_1/c", "share_of_atoms": 0.146, "formation_energy_eV_per_atom": -2.156, "structure_is_from": "the Materials Project"}, {"formula": "CrPO4", "space_group": "Imma", "share_of_atoms": 0.108, "formation_energy_eV_per_atom": -2.47, "structure_is_from": "the Materials Project"}], "energy_above_that_mixture_meV_per_atom": 99}, "structure": {"cell": {"a": 8.368, "b": 8.42, "c": 8.615, "alpha": 93.02, "beta": 117.01, "gamma": 118.31}, "sites": [["Mg", "1a", 0.0052, 0.0004, -0.001], ["Fe", "1a", 0.3951, 0.7182, 0.5109], ["Fe", "1a", 0.4324, 0.2404, 0.0301], ["Fe", "1a", 0.8099, 0.006, 0.2177], ["Cr", "1a", 0.1104, 0.371, 0.8577], ["Cr", "1a", 0.1207, 0.8726, 0.3787], ["V", "1a", 0.8189, 0.4993, 0.7119], ["P", "1a", 0.2989, 0.8212, 0.107], ["P", "1a", 0.3237, 0.3117, 0.3326], ["P", "1a", 0.5878, 0.6026, 0.8922], ["P", "1a", 0.6433, 0.1154, 0.8319], ["P", "1a", 0.885, 0.9044, 0.6036], ["P", "1a", 0.902, 0.4243, 0.3987], ["O", "1a", 0.0455, 0.0911, 0.781], ["O", "1a", 0.0848, 0.6225, 0.4256], ["O", "1a", 0.1299, 0.1033, 0.2903], ["O", "1a", 0.1349, 0.6261, 0.9469], ["O", "1a", 0.2531, 0.9719, 0.0429], ["O", "1a", 0.2721, 0.8083, 0.2724], ["O", "1a", 0.2794, 0.287, 0.1329], ["O", "1a", 0.2973, 0.4689, 0.3774], ["O", "1a", 0.4189, 0.4497, 0.9266], ["O", "1a", 0.4515, 0.9581, 0.6455], ["O", "1a", 0.4708, 0.6636, 0.7427], ["O", "1a", 0.5232, 0.88, 0.1576], ["O", "1a", 0.527, 0.3338, 0.4783], ["O", "1a", 0.5508, 0.1809, 0.9165], ["O", "1a", 0.6623, 0.8649, 0.5231], ["O", "1a", 0.6917, 0.4038, 0.2621], ["O", "1a", 0.6966, 0.524, 0.8464], ["O", "1a", 0.7801, 0.0531, 0.9694], ["O", "1a", 0.7805, 0.7782, 0.0737], ["O", "1a", 0.8064, 0.2768, 0.8007], ["O", "1a", 0.9021, 0.7474, 0.6716], ["O", "1a", 0.9096, 0.2599, 0.3298], ["O", "1a", 0.9343, 0.4281, 0.5894], ["O", "1a", 0.9448, 0.9323, 0.4561]], "relaxed_in": "r²SCAN+U (U = 2.5 eV on Fe, 1 eV on Cr and 1 eV on V)", "before_relaxation": {"source": "a calculated one from the Materials Project", "space_group": "P1", "cell": {"a": 8.49, "b": 8.622, "c": 8.712, "alpha": 92.4, "beta": 117.52, "gamma": 119.09}, "sites": [["Mg", "1a", 0, 0, 0], ["Fe", "1a", 0.392, 0.7144, 0.506], ["Fe", "1a", 0.4216, 0.2298, 0.0202], ["Fe", "1a", 0.8125, 0.0108, 0.22], ["Cr", "1a", 0.1143, 0.3716, 0.8599], ["Cr", "1a", 0.1182, 0.8704, 0.3775], ["V", "1a", 0.821, 0.5029, 0.7139], ["P", "1a", 0.2993, 0.8236, 0.1093], ["P", "1a", 0.3216, 0.3164, 0.3272], ["P", "1a", 0.5912, 0.604, 0.8922], ["P", "1a", 0.6379, 0.1131, 0.8285], ["P", "1a", 0.8895, 0.9016, 0.6041], ["P", "1a", 0.9025, 0.4165, 0.402], ["O", "1a", 0.0529, 0.0877, 0.7829], ["O", "1a", 0.0796, 0.6136, 0.4214], ["O", "1a", 0.1292, 0.109, 0.289], ["O", "1a", 0.1381, 0.6296, 0.9504], ["O", "1a", 0.248, 0.9694, 0.045], ["O", "1a", 0.2746, 0.8083, 0.2752], ["O", "1a", 0.2769, 0.2853, 0.1272], ["O", "1a", 0.2929, 0.4715, 0.362], ["O", "1a", 0.4249, 0.4503, 0.9279], ["O", "1a", 0.4515, 0.9523, 0.6422], ["O", "1a", 0.4692, 0.6567, 0.7372], ["O", "1a", 0.5263, 0.8902, 0.1615], ["O", "1a", 0.5267, 0.3439, 0.4775], ["O", "1a", 0.5333, 0.1711, 0.9003], ["O", "1a", 0.6665, 0.8596, 0.5293], ["O", "1a", 0.684, 0.3779, 0.2563], ["O", "1a", 0.7079, 0.5336, 0.8546], ["O", "1a", 0.7767, 0.057, 0.9731], ["O", "1a", 0.7818, 0.7836, 0.0724], ["O", "1a", 0.8046, 0.2772, 0.8025], ["O", "1a", 0.9124, 0.7478, 0.6672], ["O", "1a", 0.9248, 0.2599, 0.3495], ["O", "1a", 0.9352, 0.428, 0.5932], ["O", "1a", 0.9433, 0.9327, 0.4538]]}}, "notes_on_the_results": {"notes": ["Through its 7 O, Mg shares faces with 2 Fe, edges with 2 Cr and 2 P, and corners with 1 V and 3 P. Through its 6 O, Fe1 shares a face with 1 Cr, and corners with 6 P. Through their 6 O, Fe2 and Fe3 each share faces with 1 Mg and 1 Cr, and corners with 6 P. Through its 6 O, Cr1 shares faces with 1 Fe and 1 V, an edge with 1 Mg, and corners with 6 P. Through its 6 O, Cr2 shares faces with 2 Fe, an edge with 1 Mg, and corners with 6 P. Through its 6 O, V shares a face with 1 Cr, and corners with 1 Mg and 6 P. Through their 4 O, P1, P3 and P4 each share corners with 1 Mg, 3 Fe, 2 Cr and 1 V. Through their 4 O, P2 and P5 each share an edge with 1 Mg, and corners with 3 Fe, 2 Cr and 1 V. Through its 4 O, P6 shares corners with 3 Fe, 2 Cr and 1 V.", "The formation energy is relative to hcp Mg, Fe's fitted energy, Cr's fitted energy, V's fitted energy, black P (measured enthalpies usually start from red P or else from white P, which lies higher) and O₂'s fitted energy.", "No other structure of this formula was found to lie lower.", "Occupations of the d shells' natural orbitals, out of 1 for each spin, with U = 1 eV on Cr and 2.5 eV on Fe and 1 eV on V: Fe1, majority 1.00, 0.99 × 4 and minority 0.22, 0.20, 0.11, 0.10, 0.09; Fe2, majority 1.00 × 2, 0.99 × 3 and minority 0.22, 0.19, 0.14, 0.11, 0.09; Fe3, majority 1.00 × 2, 0.99 × 3 and minority 0.22, 0.19, 0.13, 0.11, 0.10; Cr1, majority 0.99, 0.98 × 2, 0.95, 0.20 and minority 0.14, 0.08, 0.04, 0.03, 0.02. Other sites are left out.", "The electrons with a U may settle in several states, and this is the lowest that a search found in this cell.", "The band gap runs from the top of the valence bands at Γ in the majority spin to the bottom of the conduction bands at the zone-boundary point k = (0, 0.5, 0) in the other. The least direct gap within one spin lies at Γ. Here k is in the reciprocal axes of the conventional cell."]}, "run_times": {"relaxation_and_ground_state": ["The learned potential PET-OMat, first guess at the structure, which DFT may not use (37 atoms): 26 s on 4 vCPUs (AMD EPYC).", "r²SCAN+U single point, 61 runs (spin-polarised): from 15 s (37 atoms, 3×3×3 k-mesh, light settings) to 10 min (37 atoms, 192 k-points) on 16 vCPUs, summing to 82 min.", "r²SCAN+U search for the lowest filling of the orbitals, 2 runs (37 atoms, 8 k-points, spin-polarised, light settings): 59 s to 23 min each on 4 vCPUs.", "r²SCAN+U relaxation, 3 runs (spin-polarised): from 2.0 min (37 atoms, 48 k-points, 6 steps) to 5.1 min (37 atoms, 48 k-points, 7 steps) on 16 vCPUs, summing to 11 min.", "r²SCAN+U single point with band energies, 2 runs (37 atoms, 120 k-points, spin-polarised): 98 s (bands at 39 k-points) and 2.7 min (bands at 178 k-points) on 16 vCPUs (AMD EPYC).", "Together these used 27 vCPU-hours."]}}